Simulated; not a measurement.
{"material": "monolayer WSSe (S side down) on NiAl(110)", "family": "contacts to monolayer semiconductors", "design": {"channel": "S-down-WSSe", "contact": "NiAl", "face": null}, "system": "monolayer WSSe (S side down) on NiAl(110)", "channel": "WSSe (S side down)", "contact": "NiAl", "contact_structure": "B2", "contact_face": "(110)", "method": "One unstrained sheet on a slab of the contact, relaxed in r²SCAN+rVV10 by our DFT code, with 0.1 eV of Gaussian smearing, from a structure that the learned potential PET-MAD had chosen and relaxed. The free sheet's HSE06 band edges, with spin–orbit shifts from r²SCAN in VASP, are placed by the electrostatic potential at the sheet's innermost atoms. The values are the cells' weighted mean.", "check_against_measurements": {"summary": "Against published spectra of 18 monolayers on clean conductors (such as those of Bruix et al.), hole barriers were 0.20 eV off (root mean square, and 0.64 at worst), and the change from one channel to another 0.13 eV off, while three monolayer transistors' electron barriers (Xing et al. and Liu et al.) were 0.16 to 0.63 eV under the calculated ones. The change from one contact to another is much less sure: in those spectra it was 0.23 eV off, no better than predicting no change (0.20), and in devices, mostly of thicker flakes that were calculated as one sheet, it was 0.34 eV off against 0.42, a gain that rests on one laboratory's series, with only 5 of 14 large calculated changes measured at half their size or more. One more measured contact gave no result, as its relaxation didn't settle. A later comparison, with one spectrum each of MoSSe, WSSe, PtTe₂, phosphorene, arsenene and PbI₂ (such as that of Sakano et al.), was worse: their hole barriers were 0.38 eV off (0.73 for phosphorene), and a change of channel 0.41 eV, against 0.73 for predicting none. Beyond those, only the dichalcogenides of Mo and W, PtSe₂, InSe and GaSe were compared. The other properties, the metallic compounds and most of the other contacts weren't.", "properties": {"electron barrier": {"bar": "missed, with an error of 0.23 eV in a change of contact in spectra, against 0.20 for predicting no change, though it met the bar in devices and, over all the spectra, for a change of channel", "least_change_taken_as_resolved": "0.45 eV"}, "hole barrier": {"bar": "missed, with an error of 0.23 eV in a change of contact in spectra, against 0.20 for predicting no change, though it met the bar in devices and, over all the spectra, for a change of channel", "least_change_taken_as_resolved": "0.45 eV"}}, "failed": {"a barrier's change between two contacts, against spectra": "an error in a change of 0.23 eV, against a bar of 0.40 and 0.20 for predicting no change, though it beat that against devices"}}, "limits": "This is an ideal, clean and static contact to an undoped sheet, unlike a metal that is evaporated straight onto one. The free sheet's edges are moved rigidly, which leaves out the contact's screening of the gap and the mixing of their states. Barriers read from transistors can be far lower. Only pure Fe, Co and Ni have spin, and no charge density wave is looked for, though a contact's free top layer can relax into one. The sheet can shift one thin slab's work function by up to about 0.3 eV.", "notes": ["its edges are moved with the potential at its middle, so once carriers enter a band that lies on one side, the barriers can be off by about 0.3 eV"], "caution": "Some of these results are doubtful; see the notes after them.", "definitions": "The electron barrier is the sheet's conduction edge less the Fermi level, and the hole barrier the Fermi level less its valence edge. The spacing is between the two facing planes of atoms. The work of separation parts the two without letting either relax.", "free_sheet": {"structure": "Janus 2H", "lattice_A": [3.233, 3.233], "ionisation_energy_eV": 5.964, "electron_affinity_eV": 4.034}, "values": {"electron_barrier_eV": 0.562, "hole_barrier_eV": 1.368, "work_function_of_slab_underside_eV": 4.868, "vacuum_level_change_on_adding_sheet_eV": -0.917, "rigid_work_of_separation_J_per_m2": 0.686, "spacing_between_outer_planes_A": 2.424}, "cells": [{"contact_thickness": "5 planes", "contact_strains": [0.0002, -0.02], "area_A2": 45.26, "weight": 0.5, "values": {"electron_barrier_eV": 0.555, "hole_barrier_eV": 1.375, "work_function_of_slab_underside_eV": 4.86, "vacuum_level_change_on_adding_sheet_eV": -0.92, "rigid_work_of_separation_J_per_m2": 0.716, "spacing_between_outer_planes_A": 2.417}, "largest_force_eV_per_A": 0.032, "structure_from_learned_potential": {"cell_A": [[0.0, 5.6, 0.0], [-8.082, -2.8, 0.0], [0.0, 0.0, 28.021]], "symbols": ["W", "S", "Se", "W", "S", "Se", "W", "S", "Se", "W", "S", "Se", "W", "S", "Se", "Al", "Al", "Al", "Al", "Ni", "Ni", "Ni", "Ni", "Al", "Al", "Al", "Al", "Ni", "Ni", "Ni", "Ni", "Al", "Al", "Al", "Al", "Ni", "Ni", "Ni", "Ni", "Al", "Al", "Al", "Al", "Ni", "Ni", "Ni", "Ni", "Al", "Al", "Al", "Al", "Ni", "Ni", "Ni", "Ni"], "positions_A": [[-8.671, 2.403, 19.303], [-8.685, 4.287, 17.808], [-8.676, 4.278, 21.011], [-5.45, 2.433, 19.322], [-5.488, 4.27, 17.738], [-5.434, 4.287, 21.02], [-7.052, 5.214, 19.321], [-7.025, 7.07, 17.784], [-7.058, 7.084, 21.02], [-2.206, 2.438, 19.312], [-2.191, 4.276, 17.728], [-2.213, 4.293, 21.008], [-3.832, 5.193, 19.283], [-3.825, 7.099, 17.815], [-3.825, 7.072, 20.997], [0.017, 0.015, 15.194], [-4.032, 0.028, 15.192], [0.002, 2.788, 15.198], [-4.024, 2.772, 15.21], [-1.988, 1.388, 15.147], [-6.116, 1.393, 15.218], [-2.036, 4.214, 15.398], [-5.972, -1.397, 15.338], [-6.062, 2.8, 13.237], [-2.021, 0.0, 13.237], [-6.062, 0.0, 13.237], [-2.021, 2.8, 13.237], [0.0, 1.4, 13.153], [-4.041, 1.4, 13.153], [0.0, 4.2, 13.153], [-4.041, -1.4, 13.153], [-4.041, 2.8, 11.146], [0.0, 0.0, 11.146], [-4.041, 0.0, 11.146], [0.0, 2.8, 11.146], [-6.062, -1.4, 11.161], [-2.021, 1.4, 11.161], [-6.062, 1.4, 11.161], [-2.021, 4.2, 11.161], [-2.021, 2.8, 9.101], [-6.062, 2.8, 9.101], [-2.021, 0.0, 9.101], [-6.062, 0.0, 9.101], [-4.041, -1.4, 9.145], [0.0, 1.4, 9.145], [-4.041, 1.4, 9.145], [0.0, 4.2, 9.145], [-8.082, 0.0, 7.0], [-4.041, 2.8, 7.0], [-8.082, 2.8, 7.0], [-4.041, 0.0, 7.0], [-2.021, 4.2, 7.15], [-6.062, -1.4, 7.15], [-2.021, 1.4, 7.15], [-6.062, 1.4, 7.15]]}, "structure_after_dft": {"cell_A": [[0.0, 5.6, 0.0], [-8.082, -2.8, 0.0], [0.0, 0.0, 28.021]], "symbols": ["W", "S", "Se", "W", "S", "Se", "W", "S", "Se", "W", "S", "Se", "W", "S", "Se", "Al", "Al", "Al", "Al", "Ni", "Ni", "Ni", "Ni", "Al", "Al", "Al", "Al", "Ni", "Ni", "Ni", "Ni", "Al", "Al", "Al", "Al", "Ni", "Ni", "Ni", "Ni", "Al", "Al", "Al", "Al", "Ni", "Ni", "Ni", "Ni", "Al", "Al", "Al", "Al", "Ni", "Ni", "Ni", "Ni"], "positions_A": [[-8.589, 2.471, 19.19], [-8.624, 4.381, 17.698], [-8.612, 4.344, 20.913], [-5.389, 2.509, 19.231], [-5.448, 4.34, 17.63], [-5.376, 4.371, 20.927], [-6.984, 5.302, 19.226], [-6.912, 7.143, 17.635], [-6.993, 7.164, 20.929], [-2.14, 2.517, 19.226], [-2.13, 4.341, 17.624], [-2.143, 4.381, 20.902], [-3.775, 5.266, 19.184], [-3.755, 7.192, 17.707], [-3.758, 7.142, 20.909], [-0.005, 0.024, 15.168], [-4.052, 0.033, 15.168], [-0.024, 2.769, 15.192], [-4.04, 2.76, 15.202], [-2.018, 1.382, 15.133], [-6.179, 1.396, 15.318], [-2.049, 4.223, 15.392], [-5.967, -1.392, 15.366], [-6.062, 2.8, 13.243], [-2.021, 0.0, 13.243], [-6.062, 0.0, 13.243], [-2.021, 2.8, 13.243], [0.0, 1.4, 13.164], [-4.041, 1.4, 13.164], [0.0, 4.2, 13.164], [-4.041, -1.4, 13.164], [-4.041, 2.8, 11.164], [0.0, 0.0, 11.164], [-4.041, 0.0, 11.164], [0.0, 2.8, 11.164], [-6.062, -1.4, 11.178], [-2.021, 1.4, 11.178], [-6.062, 1.4, 11.178], [-2.021, 4.2, 11.178], [-2.021, 2.8, 9.138], [-6.062, 2.8, 9.138], [-2.021, 0.0, 9.138], [-6.062, 0.0, 9.138], [-4.041, -1.4, 9.149], [0.0, 1.4, 9.149], [-4.041, 1.4, 9.149], [0.0, 4.2, 9.149], [-8.082, 0.0, 7.004], [-4.041, 2.8, 7.004], [-8.082, 2.8, 7.004], [-4.041, 0.0, 7.004], [-2.021, 4.2, 7.206], [-6.062, -1.4, 7.206], [-2.021, 1.4, 7.206], [-6.062, 1.4, 7.206]]}}, {"contact_thickness": "6 planes", "contact_strains": [0.0002, -0.02], "area_A2": 45.26, "weight": 0.5, "values": {"electron_barrier_eV": 0.569, "hole_barrier_eV": 1.361, "work_function_of_slab_underside_eV": 4.875, "vacuum_level_change_on_adding_sheet_eV": -0.914, "rigid_work_of_separation_J_per_m2": 0.656, "spacing_between_outer_planes_A": 2.432}, "largest_force_eV_per_A": 0.018, "structure_from_learned_potential": {"cell_A": [[0.0, 5.6, 0.0], [-8.082, -2.8, 0.0], [0.0, 0.0, 30.064]], "symbols": ["W", "S", "Se", "W", "S", "Se", "W", "S", "Se", "W", "S", "Se", "W", "S", "Se", "Al", "Al", "Al", "Al", "Ni", "Ni", "Ni", "Ni", "Al", "Al", "Al", "Al", "Ni", "Ni", "Ni", "Ni", "Al", "Al", "Al", "Al", "Ni", "Ni", "Ni", "Ni", "Al", "Al", "Al", "Al", "Ni", "Ni", "Ni", "Ni", "Al", "Al", "Al", "Al", "Ni", "Ni", "Ni", "Ni", "Al", "Al", "Al", "Al", "Ni", "Ni", "Ni", "Ni"], "positions_A": [[-6.645, 5.242, 21.364], [-6.608, 7.08, 19.784], [-6.658, 7.099, 23.063], [-3.42, 5.213, 21.35], [-3.405, 7.096, 19.852], [-3.416, 7.089, 23.056], [-5.039, 8.024, 21.363], [-5.066, 9.883, 19.831], [-5.034, 9.894, 23.064], [-0.184, 5.204, 21.328], [-0.184, 7.112, 19.861], [-0.186, 7.082, 23.042], [-1.806, 8.048, 21.36], [-1.823, 9.885, 19.771], [-1.796, 9.902, 23.054], [0.0, 0.028, 17.238], [-4.051, 0.011, 17.24], [-0.008, 2.77, 17.26], [-4.036, 2.789, 17.245], [-2.048, 1.387, 17.191], [-6.138, 1.403, 17.385], [-1.992, 4.213, 17.434], [-6.002, -1.408, 17.252], [-6.062, 2.8, 15.282], [-2.021, 0.0, 15.282], [-6.062, 0.0, 15.282], [-2.021, 2.8, 15.282], [0.0, 1.4, 15.198], [-4.041, 1.4, 15.198], [0.0, 4.2, 15.198], [-4.041, -1.4, 15.198], [-4.041, 2.8, 13.185], [0.0, 0.0, 13.185], [-4.041, 0.0, 13.185], [0.0, 2.8, 13.185], [-6.062, -1.4, 13.216], [-2.021, 1.4, 13.216], [-6.062, 1.4, 13.216], [-2.021, 4.2, 13.216], [-2.021, 2.8, 11.164], [-6.062, 2.8, 11.164], [-2.021, 0.0, 11.164], [-6.062, 0.0, 11.164], [-4.041, -1.4, 11.142], [0.0, 1.4, 11.142], [-4.041, 1.4, 11.142], [0.0, 4.2, 11.142], [-8.082, 0.0, 9.094], [-4.041, 2.8, 9.094], [-8.082, 2.8, 9.094], [-4.041, 0.0, 9.094], [-2.021, 4.2, 9.149], [-6.062, -1.4, 9.149], [-2.021, 1.4, 9.149], [-6.062, 1.4, 9.149], [-6.062, 0.0, 7.0], [-2.021, 2.8, 7.0], [-6.062, 2.8, 7.0], [-2.021, 0.0, 7.0], [0.0, 4.2, 7.146], [-4.041, -1.4, 7.146], [0.0, 1.4, 7.146], [-4.041, 1.4, 7.146]]}, "structure_after_dft": {"cell_A": [[0.0, 5.6, 0.0], [-8.082, -2.8, 0.0], [0.0, 0.0, 30.064]], "symbols": ["W", "S", "Se", "W", "S", "Se", "W", "S", "Se", "W", "S", "Se", "W", "S", "Se", "Al", "Al", "Al", "Al", "Ni", "Ni", "Ni", "Ni", "Al", "Al", "Al", "Al", "Ni", "Ni", "Ni", "Ni", "Al", "Al", "Al", "Al", "Ni", "Ni", "Ni", "Ni", "Al", "Al", "Al", "Al", "Ni", "Ni", "Ni", "Ni", "Al", "Al", "Al", "Al", "Ni", "Ni", "Ni", "Ni", "Al", "Al", "Al", "Al", "Ni", "Ni", "Ni", "Ni"], "positions_A": [[-6.636, 5.364, 21.293], [-6.587, 7.188, 19.686], [-6.656, 7.225, 22.988], [-3.431, 5.328, 21.261], [-3.4, 7.23, 19.755], [-3.417, 7.201, 22.98], [-5.043, 8.148, 21.287], [-5.098, 10.0, 19.718], [-5.033, 10.014, 22.994], [-0.175, 5.313, 21.24], [-0.185, 7.25, 19.762], [-0.187, 7.193, 22.964], [-1.81, 8.169, 21.287], [-1.828, 9.988, 19.68], [-1.8, 10.031, 22.968], [0.005, 0.035, 17.227], [-4.046, 0.018, 17.231], [-0.005, 2.757, 17.277], [-4.02, 2.779, 17.254], [-2.041, 1.383, 17.178], [-6.15, 1.418, 17.416], [-1.981, 4.23, 17.432], [-5.974, -1.407, 17.287], [-6.062, 2.8, 15.29], [-2.021, 0.0, 15.29], [-6.062, 0.0, 15.29], [-2.021, 2.8, 15.29], [0.0, 1.4, 15.23], [-4.041, 1.4, 15.23], [0.0, 4.2, 15.23], [-4.041, -1.4, 15.23], [-4.041, 2.8, 13.215], [0.0, 0.0, 13.215], [-4.041, 0.0, 13.215], [0.0, 2.8, 13.215], [-6.062, -1.4, 13.24], [-2.021, 1.4, 13.24], [-6.062, 1.4, 13.24], [-2.021, 4.2, 13.24], [-2.021, 2.8, 11.194], [-6.062, 2.8, 11.194], [-2.021, 0.0, 11.194], [-6.062, 0.0, 11.194], [-4.041, -1.4, 11.178], [0.0, 1.4, 11.178], [-4.041, 1.4, 11.178], [0.0, 4.2, 11.178], [-8.082, 0.0, 9.148], [-4.041, 2.8, 9.148], [-8.082, 2.8, 9.148], [-4.041, 0.0, 9.148], [-2.021, 4.2, 9.164], [-6.062, -1.4, 9.164], [-2.021, 1.4, 9.164], [-6.062, 1.4, 9.164], [-6.062, 0.0, 7.015], [-2.021, 2.8, 7.015], [-6.062, 2.8, 7.015], [-2.021, 0.0, 7.015], [0.0, 4.2, 7.221], [-4.041, -1.4, 7.221], [0.0, 1.4, 7.221], [-4.041, 1.4, 7.221]]}}], "notes_on_the_results": {"notes": ["the sheet is polar, so its ionisation energy and affinity are those of the side that faces the contact; on the free sheet's far side the vacuum level differs from that side's by −0.71 eV, in r²SCAN", "some of the sheet's atoms lie about a bond's length from the contact's, so mixed states may lie in its gap"]}, "run_times": ["starting structure from the learned potential PET-MAD, 2 runs (55 to 63 atoms): 50 to 59 s each on 16 vCPUs (AMD EPYC).", "r²SCAN+rVV10 relaxation in our DFT code, 2 runs (55 to 63 atoms): 219 to 284 s each on 16 vCPUs (AMD EPYC).", "r²SCAN+rVV10 single point in our DFT code, 2 runs (55 to 63 atoms): 170 to 429 s each on 16 vCPUs (AMD EPYC, Intel Xeon).", "r²SCAN+rVV10 single points on the whole and its two parts in our DFT code, 2 runs (55 to 63 atoms): 169 to 181 s each on 16 vCPUs (Intel Xeon)."]}